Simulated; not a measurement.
{"formula": "CsSbClF3", "space_group": "I-42m", "property": "surface energy and band edges", "of": {"face": "(1 1 2)", "terminations": ["Cs, with 2 Cl at 0.46 Å beneath it as cut", "SbF2, with 2 F at 0.35 Å beneath it as cut"]}, "method": {"name": "r²SCAN on a slab, with HSE06 for the band edges that are marked so", "program": "dft", "known_error": "In our tests on ten faces, ionisation energies were on average 0.4 eV off in HSE06 and 0.8 in r²SCAN, and up to 1.1 and 1.7 too low (MgO), and seven faces' affinities 0.3 and 0.4 eV off on average, and up to 0.9 and 1.2; the surface energy is untested."}, "notes": ["The cut breaks 8.6 Cs–F (3.10 to 3.60 Å), 3.1 Cs–Cl (3.58 Å) and 1.6 Sb–Cl (2.91 Å) bonds per nm², for the two new faces together.", "The slab's two sides differ, so its energy and stress are their means, and any pair of numbers is in the order of the terminations.", "The slab is bare and stoichiometric. A learned potential (PET-OMat) chose its cut and starting positions, from which r²SCAN relaxed it, with its middle held. A reconstruction may have been missed.", "The remaining notes are on the crystal's structure and ground state.", "The gap of a halide in r²SCAN is typically 25 to 35% too narrow, by our tests.", "With spin–orbit coupling a gap in r²SCAN is usually too narrow, so it needn't be nearer the real one than the gap without."], "structure": {"cell": {"a": 9.898, "c": 11.705}, "sites": [["Cs", "4d", 0, 0.5, 0.25], ["Cs", "4e", 0, 0, 0.1964], ["Sb", "8i", 0.2105, 0.2105, 0.459], ["Cl", "8f", 0.2912, 0, 0], ["F", "8i", 0.2209, 0.2209, 0.8148], ["F", "16j", 0.0316, 0.2243, 0.3829]], "relaxed_in": "r²SCAN", "starting_structure": "a measured one from the Crystallography Open Database", "slab": {"atoms": 120, "thickness_A": 22.4, "surface_cell": {"a": 9.12, "b": 14.0, "gamma": 90.0}}}, "values": {"mean_surface_energy_J_per_m2": 0.17, "ionisation_energy_eV": [5.61, 6.28], "electron_affinity_eV": [1.51, 2.17], "ionisation_energy_hse06_eV": [6.05, 6.69], "electron_affinity_hse06_eV": [1.29, 1.93], "mean_tensile_surface_stress_averaged_over_directions_N_per_m": 0.0, "outer_atoms_move_out_from_slab_middle_A": [{"Cs": -0.24}, {"Sb": -0.05, "F": -0.05}]}, "ground_state": {"method": "r²SCAN", "program": "dft", "energy_above_hull_meV_per_atom": 0, "magnetic_order": "none"}, "notes_on_the_results": {"notes": ["The values leave out spin–orbit coupling, which takes the crystal's gap from 4.10 to 3.96 eV, and can move both band edges.", "Another cut of this face gives 0.14 J/m², as the mean of its two sides."]}, "run_times": {"this_property": ["The learned potential PET-OMat, first guess at the structure, which DFT may not use (24 atoms): 10 s on 4 vCPUs (AMD EPYC).", "The learned potential PET-OMat, screening and relaxations of candidate slabs, 3 runs (at most 128 atoms): from 2.1 min (1 face) to 10 min (13 faces) on 16 vCPUs, summing to 15 min.", "r²SCAN relaxation in a fixed cell, 12 runs (4 k-points, cell with vacuum): from 41 s (48 atoms, 9 steps) to 4.3 min (144 atoms, 11 steps) on 16 vCPUs (AMD EPYC), summing to 22 min.", "r²SCAN single point, 20 runs: from 15 s (48 atoms, 4 k-points, cell with vacuum) to 2.2 min (120 atoms, 6 k-points, cell with vacuum) on 16 vCPUs, summing to 20 min.", "r²SCAN single point, 3 runs (24 atoms): from 18 s (36 k-points) to 19 s (30 k-points) on 4 vCPUs (AMD EPYC), summing to 55 s.", "r²SCAN single point with band energies, 6 runs (cell with vacuum): from 75 s (72 atoms, 9 k-points, bands at 10 k-points) to 5.6 min (144 atoms, 6 k-points, bands at 12 k-points) on 16 vCPUs (AMD EPYC), summing to 21 min.", "r²SCAN single point with band energies, 2 runs (24 atoms, bands at 1 k-point): 5 s (2×2×2 k-mesh) and 7 s (16 k-points) on 4 vCPUs (AMD EPYC).", "HSE06 single point with band energies (24 atoms, 2×2×2 k-mesh, bands at 1 k-point): 18 s on 16 vCPUs (AMD EPYC).", "HSE06 single point, 5 runs (cell with vacuum): from 88 s (72 atoms, 2 k-points) to 5.1 min (72 atoms, 4 k-points) on 16 vCPUs, summing to 14 min.", "Together these used 25 vCPU-hours.", "These runs were for 6 cuts of its faces together."]}}